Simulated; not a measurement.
{"formula": "HgCdS2", "space_group": "Pna2_1", "property": "point defect", "of": {"defect": "N on S's site", "site": ["S", "4a", 0.0821, 0.6237, 0.6261]}, "method": {"name": "r²SCAN+rVV10 supercell at one k-point, searched from several starting structures in PBEsol, corrected for its size, and set against HSE06's band edges", "program": "VASP 6.6.1, with our DFT code for the band edges and the permittivity, and pydefect 0.10.1 for the correction", "known_error": "Twenty-four acceptors' levels were 0.26 eV from measured ones on average, and mostly too deep; formation energies were 0.5 eV off for Schottky and Frenkel pairs, nearly all in halides, and a like calculation of neutral oxygen vacancies was 0.8 eV off."}, "notes": ["Charges from +3 to −1 were calculated, in a supercell of 48 atoms whose images lie 9.9 Å apart. There, at one mean-value k-point, away from Γ, VASP relaxed 17 defect structures with PBEsol, and then, with r²SCAN+rVV10, the best at each charge that the defect held. A relaxation stops, often at its first step in the second functional, once it is predicted to gain under 4 meV more in the first or 8 meV in the second, and that gain is counted. One that runs out of steps may have up to 50 meV left. The size correction (after Kumagai and Oba) uses a static permittivity of 12.5 to 13.8 by axis. Of two sites it is on the one that is lowest at a charge of −1, by 0.02 eV in PBEsol. Its other charges were started only there, and on another site its levels may differ.", "N₂ is taken as no richer than at 1000 K and 1 bar, and all else is at 0 K.", "Each charge's spin was chosen at a k-point that splits degenerate levels, and in PBEsol unless another came close there, so a higher one may be the true one. Only the nearest neighbours are listed, so longer bonds may be left out.", "The remaining notes are on the crystal's structure and ground state.", "Without spin–orbit coupling, a narrow gap in r²SCAN+rVV10 of a compound of Sb, Te, Hg or Tl can be too wide as well as too narrow."], "caution": "Some of these results are doubtful; see the notes after them.", "structure": {"cell": {"a": 7.2, "b": 8.304, "c": 6.777}, "sites": [["Hg", "4a", 0.0834, 0.1245, 0], ["Cd", "4a", 0.0838, 0.6245, 0.0002], ["S", "4a", 0.0821, 0.6237, 0.6261], ["S", "4a", 0.0844, 0.1269, 0.6224]], "relaxed_in": "r²SCAN+rVV10", "starting_structure": "a calculated one from the Alexandria database"}, "values": {"host_band_gap_eV": 1.32, "stable_charges": null, "transition_levels": [{"charges": "+3/+2", "above_valence_band_eV": 0.36, "below_conduction_band_eV": 0.97}, {"charges": "+2/+1", "above_valence_band_eV": null, "below_conduction_band_eV": null}, {"charges": "+1/-1", "above_valence_band_eV": null, "below_conduction_band_eV": null}], "formation_energy_with_fermi_level_at_valence_band_top_eV": {"+3": 3.19, "+2": 3.55, "+1": null, "-1": 4.69}, "formation_energy_with_fermi_level_in_mid_gap_eV": 4.03, "growth_for_these_energies": {"favours_the_defect": "most", "chemical_potentials_from_elements_at_0_K_eV": {"N": -1.03, "S": -0.48}, "in_equilibrium_with": ["the phases into which the crystal would decompose, in its place", "elemental Hg", "N₂ gas at 1000 K and 1 bar", "solid HgS from the Materials Project"]}, "unpaired_electrons": {"+3": 2, "+2": 1, "+1": 0, "-1": 0}}, "ground_state": {"method": "r²SCAN+rVV10", "program": "our DFT code", "energy_above_hull_meV_per_atom": 25, "magnetic_order": "none"}, "notes_on_the_results": {"notes": ["Aligned by the mean electrostatic potential, HSE06's valence-band top lies 0.35 eV below r²SCAN+rVV10's, and its conduction-band bottom 0.28 eV above r²SCAN+rVV10's, whose gap is 0.69 eV with the supercell's settings. These values leave out spin–orbit coupling, which narrows the ground state's gap by 0.03 eV. Unless it is said below, a deep level stays put while those edges move, so its depth changes by that edge's shift.", "At a charge of −1, it has 2 Hg at 2.17 Å and 2 Cd at 2.18 Å, where S had 2 Cd at 2.53 Å and 2 Hg at 2.55 Å. At a charge of +2, with one unpaired electron and 91% of the atoms' spin on one N and one S, it has 1 S at 1.64 Å, 1 Hg at 2.19 Å and 1 Cd at 2.21 Å, where S had 2 Cd at 2.53 Å and 2 Hg at 2.55 Å (of which 1 Hg is now 3.60 Å away and 1 Cd is now 4.33 Å away), and lies 1.4 Å off the site, and one Cd atom has moved 1.2 Å off its site. At a charge of +3, with two unpaired electrons and 84% of the atoms' spin on one N and one S, it has 1 S at 1.56 Å, 1 Cd at 2.30 Å and 1 Hg at 2.68 Å, where S had 2 Cd at 2.53 Å and 2 Hg at 2.55 Å (of which 1 Hg is now 3.98 Å away and 1 Cd is now 4.56 Å away), and lies 1.7 Å off the site, and one Cd atom has moved 1.2 Å off its site.", "At a charge of +1 it or the atoms near it can rearrange, but the best such structure that was found misses being stable by 0.58 eV where it comes nearest: it has 1 S at 1.78 Å, 2 Hg at 2.22 Å and 1 Cd at 2.23 Å, where S had 2 Cd at 2.53 Å and 2 Hg at 2.55 Å (of which 1 Cd is now 4.31 Å away), and lies 1.3 Å off the site, and one S atom has moved 1.0 Å towards the defect's site.", "These energies put the crystal 25 meV per atom above its competing phases of other formulas, which is within the functional's error, so it is taken as level with them, which narrows the chemical potentials' range or fixes them.", "These further numbers aren't settled. A state at a charge of 0 isn't counted, since a carrier might trap itself more deeply. If it is counted, then by r²SCAN+rVV10's own states, at +3, +2, +1, 0 and −1, the metastable (0/−1) lies 0.01 eV above the valence-band top, and (+2/−1) lies 0.38 eV above the valence-band top. A carrier in a wide orbital is counted from its band edge there, and moves with it from r²SCAN to HSE06. The energy of a hole in a wide orbital depends on the cell. At its one k-point, the perfect crystal's highest filled level lies 0.21 eV below the valence-band top. At a charge of 0 the search for a trapped hole found one that is bound by 0.26 eV, but only 19% of it lies on its leading atom. The distortion that traps the hole costs 0.17 eV, so that its light would peak at 0.90 eV.", "The closed shell at a charge of +1 came out unstable beside a stable open one, from whose structure it wasn't started. So a lower form or spin of it may have been missed, and its energy and levels aren't settled. A charge of 0 may be stable too, since there is only a bound on its energy.", "These numbers aren't settled, and are only for information. The charges that came out stable are +3, +2 and −1. With the Fermi level at the valence-band top, the formation energy came out at 4.51 eV at a charge of +1. Counted from the valence-band top, the runs put the level (+2/−1) at 0.38 eV."]}, "run_times": {"this_property": ["Our DFT code, r²SCAN single point, 2 runs (16 atoms): 27 s (36 k-points) and 38 s (96 k-points) on 4 vCPUs (AMD EPYC).", "Our DFT code, r²SCAN single point with band energies (16 atoms, 72 k-points, bands at 93 k-points): 34 s on 16 vCPUs (AMD EPYC).", "Our DFT code, r²SCAN single point with band energies (16 atoms, 72 k-points, bands at 4 k-points): 43 s on 4 vCPUs (AMD EPYC).", "Our DFT code, HSE06 single point (16 atoms, 54 k-points): 2.0 min on 32 vCPUs (AMD EPYC).", "Our DFT code, r²SCAN single point with band energies (16 atoms, 54 k-points, bands at 4 k-points): 18 s on 4 vCPUs (AMD EPYC).", "Our DFT code, r²SCAN DFPT Γ-point phonons, permittivity and Born charges with their ground state (16 atoms, 96 k-points, further k-points of its own for the field's response): 5.4 min on 16 vCPUs (AMD EPYC).", "pydefect, finite-size charge corrections, 23 runs: 2 to 3 s each on 4 vCPUs (AMD EPYC), summing to 60 s.", "Its runs, timed or not, include those on the perfect crystal, and any on an element, but not those behind its hull of competing phases."]}}